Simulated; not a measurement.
{"what": "the O 1s XPS line, atom by atom", "series": ["the O 1s line in this stack, by the atom's bonds and depth, with typical atoms of the commonest and the most unlike bondings", "the core lines of amorphous SiO₂ between electrodes, by the electrode", "the O 1s line of O in each bonding at an interface, from that of the amorphous SiO₂ there, by the stack"], "stack": "amorphous SiO₂ between Ru(0001) electrodes with 1.1 more O per nm²", "model": "The clean cell has 185 atoms and an area of 95 Å², with sides of 9.8 and 9.8 Å. It repeats the electrode and the oxide with no vacuum, so it's a shorted capacitor with two interfaces, whose outer planes of metal are 21.1 Å apart. The electrode is 5 atomic planes of hcp Ru(0001). It has r²SCAN's lattice. The oxide has 1 O atom beyond its formula for each interface. The learned potential PET-MAD melted the oxide and cooled it over 19 ps to its bulk's density, with springs that kept the electrode whole, the silica fully bonded and the layers from mixing. r²SCAN took the lowest of 2 such stacks, tried 14 local disturbances on it (none of the last round lowered it by over 0.06 eV), and relaxed its atoms and period. A later switch of two bonds lowered it by 0.7 eV, and is included. It is one model, and a real interface has many structures. A barrier comes from a straight line through the oxide's inner potentials, extended towards the metal, though in a glass they can bend. ", "method": "XPS binding energies by ΔSCF in VASP 6.6.1, with plane waves to 420 eV and PAW potentials, in the meta-GGA r²SCAN, the meta-GGA LAK and the GGA PBEsol, each self-consistent. A binding energy is the total energy with one core electron taken from one atom, less the ground state's, with the atoms held. The valence electrons relax about the hole. The hole is spherical and has no spin, and the other core electrons are frozen, so there are no multiplets, spin–orbit splittings, satellites or widths. The structures were relaxed beforehand in our DFT code's r²SCAN. The runs have the one k-point (¼, ¼, 0), 0.2 eV of Gaussian smearing and no spin. The electron goes to the Fermi level, so the cell stays neutral. The hole's periodic images are removed by this study's own model of a Gaussian charge between grounded plates, with the oxide's calculated optical permittivity. The metal's electrons screen the hole, partly on its own atom, whose gain is counted in the bands within about 1 eV of the Fermi level. Holes are made only in the metal and within about 5.5 Å of it, since in so small a cell a further one and its images can pull the oxide's conduction band down to the Fermi level. The PAW files are O, Ru_sv and Si_GW. Where mixing didn't settle, a run went on by direct minimisation, and any error from FEXCP is that first try's.", "known_errors": "Against measurements, this study's HSE06 values (r²SCAN's at metals) were off on average by 0.32 eV (28.4%) in 55 shifts of atoms at interfaces or defects (with the right sign in 50 of the 51 of 0.3 eV or more), 0.33 eV (12.1%) in 16 shifts between layers (with the right sign in 16 of the 16 of 0.3 eV or more) and 0.42 eV (42% of a typical shift of 1 eV) in 38 lines counted from another element's or from a metal's Fermi level. Our marks are 25% with nine right signs in ten for each of the first two groups, and 0.5 eV for the third. By those, the first misses. Without GeO₂'s values, whose miss led us to change Ge's PAW file, the first group was 0.29 eV (26.6%) off, and the first misses. 49 more measured values have no calculated one. A measured peak's assignment to a bonding is itself often inferred, and some were measured on another shell, as Ga's and Ge's 3d. Of the shifts in the first two groups, O's 12 were 0.50 eV (32.1%) off. As a test of the frozen core, HSE06's shifts between gas molecules were set against all-electron ΔSCF in PySCF: O 1s was, on average over 15 shifts, 0.02 eV (1%) off. The oxide's binding energies include this model's interface dipole, and are probably too high: against 18 measurements, such stacks' barriers for electrons in our DFT code's HSE06 were 0.8 eV off on average (25%) with oxidised interfaces and 1.3 eV (42%) with stoichiometric ones, mostly too low. In r²SCAN, in two stacks on Ru, a 4 × 4 mesh of k-points lowered the metal's line by 0.12 to 0.13 eV, which can be most of a metal atom's shift, and six of the oxide's by up to 0.06 eV (6% of a shift of 1 eV). In four stacks, twice the area moved eight of the oxide's lines by −0.07 to +0.12 eV. It raised most those whose hole draws part of an electron into the oxide, as happens where the barrier is low. ", "conventions": "A shift is positive where the binding energy is higher, and counts from a layer's mean line in the clean stack: O 1s from that of the amorphous SiO₂. A mean line is that of the layer's regular inner atoms, with their mean initial state and the mean screening of up to three of them. In the oxide they are those 3 to 5.5 Å from the metal, which screens them more than it would a thick film, and so unevenly that this zero is uncertain by a few tenths of an eV. A shift's initial-state part is that of the core's Kohn–Sham level in the ground state, and its final-state part is the rest, which comes from how the hole is screened. Each binding energy is calculated as a difference from the same line in a gas, and put on an absolute scale by the measured O 1s at 539.9 eV in H₂O (as given in Huang, J. Chem. Theory Comput., 20, 7990, 2024). A shift uses no measured value. Bader charges are our DFT code's, in r²SCAN, without the hole. Atoms keep their numbers in the clean stack. A depth counts from the plane that divides two layers, which an interface's own atoms can lie on either side of.", "mean_lines": [{"line": "O 1s", "layer": "amorphous SiO₂", "inner_atoms": 19, "of_which_a_hole_counts_in_the_mean": 3, "shift_eV": "the zero", "standard_deviation_of_their_initial_state_shifts_in_PBEsol_eV": 0.19, "part of the line that is screening by the other layers, in the continuum model, eV": -0.68}], "atoms_with_a_hole": [{"atom": "O181", "place": "2.0 Å into the amorphous SiO₂ from the electrode's outer plane at interface 1", "bonds_angstrom": {"Si127": 1.608, "Ru71": 1.988}, "bond_angles_degrees": [121], "bader_charge": -1.39, "parts_of_PBEsol's_shift_eV": {"initial_state": -0.6, "final_state": -1.86}, "O 1s binding energy from the Fermi level, eV": {"r²SCAN": 529.56, "LAK": 529.53, "PBEsol": 529.77}, "its_gain_of_electrons_with_the_hole_in_r²SCAN": -0.03}, {"atom": "O184", "place": "3.8 Å into the amorphous SiO₂ from the electrode's outer plane at interface 1", "bonds_angstrom": {"Si104": 1.601, "Si127": 1.621}, "bond_angles_degrees": [157], "bader_charge": -1.68, "O 1s shift, eV": {"PBEsol": -0.09}, "parts_of_PBEsol's_shift_eV": {"initial_state": -0.2, "final_state": 0.11}, "O 1s binding energy from the Fermi level, eV": {"r²SCAN": 532.13, "LAK": 532.22, "PBEsol": 532.14}, "its_gain_of_electrons_with_the_hole_in_r²SCAN": 0.0}, {"atom": "O167", "place": "5.0 Å into the amorphous SiO₂ from the electrode's outer plane at interface 1", "bonds_angstrom": {"Si157": 1.592, "Si122": 1.616}, "bond_angles_degrees": [161], "bader_charge": -1.69, "parts_of_PBEsol's_shift_eV": {"initial_state": 0.06, "final_state": 0.56}, "O 1s binding energy from the Fermi level, eV": {"r²SCAN": 532.93, "LAK": 533.02, "PBEsol": 532.85}, "its_gain_of_electrons_with_the_hole_in_r²SCAN": 0.0}, {"atom": "O166", "place": "3.2 Å into the amorphous SiO₂ from the electrode's outer plane at interface 2", "bonds_angstrom": {"Si162": 1.644, "Si114": 1.648}, "bond_angles_degrees": [129], "bader_charge": -1.67, "parts_of_PBEsol's_shift_eV": {"initial_state": 0.1, "final_state": -0.67}, "O 1s binding energy from the Fermi level, eV": {"r²SCAN": 531.64, "LAK": 531.71, "PBEsol": 531.66}, "its_gain_of_electrons_with_the_hole_in_r²SCAN": 0.0}, {"atom": "O111", "place": "2.5 Å into the amorphous SiO₂ from the electrode's outer plane at interface 2", "bonds_angstrom": {"Si118": 1.661, "Si83": 1.671, "Ru1": 2.438}, "bond_angles_degrees": [104, 111, 122], "bader_charge": -1.66, "O 1s shift, eV": {"r²SCAN": -0.09, "LAK": -0.09, "PBEsol": -0.1}, "parts_of_PBEsol's_shift_eV": {"initial_state": 0.68, "final_state": -0.78}, "O 1s binding energy from the Fermi level, eV": {"r²SCAN": 532.17, "PBEsol": 532.14}, "its_gain_of_electrons_with_the_hole_in_r²SCAN": 0.0}, {"atom": "O171", "place": "2.0 Å into the amorphous SiO₂ from the electrode's outer plane at interface 2", "bonds_angstrom": {"Si83": 1.578, "Ru13": 1.995}, "bond_angles_degrees": [119], "bader_charge": -1.43, "parts_of_PBEsol's_shift_eV": {"initial_state": -0.33, "final_state": -1.65}, "O 1s binding energy from the Fermi level, eV": {"r²SCAN": 530.11, "LAK": 530.11, "PBEsol": 530.26}, "its_gain_of_electrons_with_the_hole_in_r²SCAN": -0.02}, {"atom": "O140", "place": "1.7 Å into the amorphous SiO₂ from the electrode's outer plane at interface 2", "bonds_angstrom": {"Si162": 1.637, "Ru7": 2.169, "Ru3": 2.24}, "bond_angles_degrees": [72, 119, 140], "bader_charge": -1.43, "parts_of_PBEsol's_shift_eV": {"initial_state": 0.29, "final_state": -1.86}, "O 1s binding energy from the Fermi level, eV": {"r²SCAN": 530.48, "LAK": 530.44, "PBEsol": 530.67}, "its_gain_of_electrons_with_the_hole_in_r²SCAN": -0.01}], "agreement_of_the_functionals_on_those_shifts": {"margin": 0.1, "all methods": {"on_each_atom's_sign": {"agree": 5, "disagree": 0, "too_close_to_tell": 2}, "on_each_pair's_order": {"agree": 20, "disagree": 0, "too_close_to_tell": 1}}, "LAK against r²SCAN": {"on_each_atom's_sign": {"agree": 6, "disagree": 0, "too_close_to_tell": 1}, "on_each_pair's_order": {"agree": 20, "disagree": 0, "too_close_to_tell": 1}, "mean_difference": -0.0529, "mean_absolute_difference_as_percent_of_the_mean_size": 4.5, "mean_absolute_difference_in_changes_between_atoms_as_percent_of_their_mean_size": 4.5}, "PBEsol against r²SCAN": {"on_each_atom's_sign": {"agree": 5, "disagree": 0, "too_close_to_tell": 2}, "on_each_pair's_order": {"agree": 20, "disagree": 0, "too_close_to_tell": 1}, "mean_difference": 0.0971, "mean_absolute_difference_as_percent_of_the_mean_size": 9.6, "mean_absolute_difference_in_changes_between_atoms_as_percent_of_their_mean_size": 9.0}}, "PBEsol's initial-state shifts of all the O atoms, with no hole": [{"layer": "amorphous SiO₂", "bonded_to": "two Ru and one Si", "atoms": 3, "mean_eV": 0.31, "range_eV": [0.25, 0.39]}, {"layer": "amorphous SiO₂", "bonded_to": "one Ru and one Si", "atoms": 2, "mean_eV": -0.46, "range_eV": [-0.6, -0.33]}, {"layer": "amorphous SiO₂", "bonded_to": "two Si and one Ru", "atoms": 3, "mean_eV": 0.78, "range_eV": [0.68, 0.88]}, {"layer": "amorphous SiO₂", "bonded_to": "two Si", "atoms": 66, "mean_eV": -0.09, "range_eV": [-0.68, 0.48]}], "median minutes for one hole on 32 CPUs, with each functional starting from the last one's orbitals": {"PBEsol": 13.0, "r²SCAN": 6.0, "LAK": 9.9}, "run_times": ["single points of the ground state in VASP, in PBEsol, then r²SCAN, then LAK (185 atoms): 3,720 s on 32 vCPUs (AMD EPYC).", "single points with a core hole in VASP, in PBEsol, then r²SCAN, then LAK, 7 runs (185 atoms): 1,368 to 3,481 s each on 32 vCPUs (AMD EPYC, Intel Xeon)."]}